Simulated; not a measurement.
{"series": "addition to dangling bonds, as the cover of the other sites changes (reaction: SiHCl(g) → SiHCl*; crystal: Si; face: (001)-2×1 with rebonded SB steps; at two neighbouring rebonded atoms at a step's foot (bare Si and bare Si))", "what_changes": "the cover of the other sites", "about": "These values are gathered from the members' own records, and the series may have further members that aren't given here. A pair of members is compared in the methods that have both. The methods disagree on it if two put it in opposite orders, each by more than any stated margin, and it's otherwise too close to tell if one is within that margin. Signs are counted likewise. A percentage is null where the mean size is within the margin. Agreement between methods doesn't show that they're right.", "quantities": [{"quantity": "the reaction energy, in eV", "methods_and_checks": ["Plane-wave PAW DFT on slabs in the DFT code, with no zero-point terms. A learned potential proposed the structures, r²SCAN+rVV10 converged them, and any other method is a single point on those. This sort of step missed our check against measurements. Against the measured activation energy of acetylene's sticking on Si(001), with zero-point terms added and the lowest of our mechanisms, r²SCAN+rVV10 was 0.50 eV too low (311% of its size). On the same structures the error was 0.48 eV (302%) in HSE06-D3(BJ), 0.41 eV (255%) in rev-vdW-DF2, 0.01 eV (6%) in RPBE. An apparent activation energy of sticking is only a rough measure of the saddle's energy from the gas. RPBE has no dispersion term, so can put a state that dispersion binds, as it does a large adsorbed molecule, far too high. The methods' agreement is therefore also counted without it."], "members": [{"member": "H", "note": "Its own record lists a doubt.", "r²SCAN+rVV10": -3.76, "HSE06-D3(BJ)": -3.83, "rev-vdW-DF2": -3.55, "RPBE": -3.15}, {"member": "none", "note": "Its own record lists a doubt.", "r²SCAN+rVV10": -3.65, "HSE06-D3(BJ)": -3.66, "rev-vdW-DF2": -3.17, "RPBE": -2.67}], "agreement": {"margin": 0.03, "all methods but RPBE": {"on_each_member's_sign": {"agree": 2, "disagree": 0}, "on_each_pair's_order": {"agree": 1, "disagree": 0}}, "all methods": {"on_each_member's_sign": {"agree": 2, "disagree": 0}, "on_each_pair's_order": {"agree": 1, "disagree": 0}}, "HSE06-D3(BJ) against r²SCAN+rVV10": {"on_each_member's_sign": {"agree": 2, "disagree": 0}, "on_each_pair's_order": {"agree": 1, "disagree": 0}, "mean_difference": -0.04, "mean_absolute_difference_as_percent_of_the_mean_size": 1.1, "mean_absolute_difference_in_changes_between_members_as_percent_of_their_mean_size": 54.5}, "rev-vdW-DF2 against r²SCAN+rVV10": {"on_each_member's_sign": {"agree": 2, "disagree": 0}, "on_each_pair's_order": {"agree": 1, "disagree": 0}, "mean_difference": 0.345, "mean_absolute_difference_as_percent_of_the_mean_size": 9.3, "mean_absolute_difference_in_changes_between_members_as_percent_of_their_mean_size": 245.5}, "RPBE against r²SCAN+rVV10": {"on_each_member's_sign": {"agree": 2, "disagree": 0}, "on_each_pair's_order": {"agree": 1, "disagree": 0}, "mean_difference": 0.795, "mean_absolute_difference_as_percent_of_the_mean_size": 21.5, "mean_absolute_difference_in_changes_between_members_as_percent_of_their_mean_size": 336.4}}}]}